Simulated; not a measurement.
{"material": "Fm-3m Ag(100) on C2/m TaSb₂(20-1)", "family": "joints between two conductors", "design": {"substrate": "TaSb2", "film": "Ag", "fit": 1}, "method": "One abrupt interface between two stoichiometric slabs in vacuum, at 0 K, with the film strained to the substrate. Indices are on the axes of each space group's standard setting. Each crystal was relaxed beforehand in r²SCAN+rVV10 in VASP. The learned potential PET-MAD ranked its faces and endings, and with D3 chose the arrangement, and but for magnetic metals and some other magnets set the film's thinning and inner displacements and each slab's far face, which DFT holds as they are. r²SCAN+rVV10 in our DFT code (PAW, 480 eV, dipole correction) relaxed up to 6 Å on each side of the interface, and the same atoms of each slab alone, for up to three pairs of endings. The values are those of the pair with the highest work of separation less the cost of its two cuts, which is the potential's less what the bare slabs gain in DFT.", "check_against_measurements": {"summary": "The works were compared with published values for 30 pairs. The 6 pairs of solid elements, whose values rest on estimated surface energies, were 0.27 J/m² off (root mean square), but the 24 of a metal on a carbide, nitride or boride, mostly measured as liquid drops and then raised by 28% (the median by which the solid metals' calculated surface energies exceed their liquids' measured surface tensions), were 1.3 J/m² too high on average, and their differences hardly beat predicting none (1.15 against 1.26 J/m²). The work functions of 41 faces, nearly all of elements, were 0.31 eV off, and 0.11 eV too low on average. Works between other compounds, and the distance, are unchecked. About a fifth of the library was added after this comparison: most of its magnets, ordered alloys and semimetals, every crystal of over 24 atoms, and those with Pr, Nd or a noble gas.", "properties": {"work of separation": {"bar": "missed, with an error in a change of 1.18 J/m², against a bar of 0.45 and 1.44 for predicting no change", "least_change_taken_as_resolved": "1.45 J/m²"}, "contact potential": {"bar": "missed, with an error in a change of 0.41 eV, against a bar of 0.30 and 0.82 for predicting no change", "least_change_taken_as_resolved": "0.45 eV"}}}, "warnings": ["Nothing tests how far the two crystals would react in time, or whether this interface could be grown. Other faces, endings or oxygen contents can give very different values."], "caution": "Some of these results are doubtful; see the notes after them.", "substrate": {"formula": "TaSb2", "space_group": "C2/m", "lattice_lengths_A": [10.245, 3.672, 8.328], "face": "(20-1)", "cells_in_the_ending": 1, "outer_planes_before_relaxing": "Sb, Sb at 0.3 Å, Ta at 1.0 Å, Ta at 2.1 Å", "on_the_relaxed_bare_face": "each element's outermost atom lies at a depth of 0.0 Å for Sb and 1.0 Å for Ta", "bare_work_function_eV": 4.88}, "film": {"formula": "Ag", "space_group": "Fm-3m", "lattice_lengths_A": [4.083, 4.083, 4.083], "face": "(100)", "cells_in_the_ending": 1, "outer_planes_before_relaxing": "Ag, Ag at 2.0 Å", "note": "The lattice lengths are the unstrained crystal's, and the bare levels the strained film's.", "bare_work_function_eV": 4.3}, "fit": "16 cells of Ag(100) on 5 of TaSb₂(20-1), with [012] along [132], in 132.8 Å² and 186 atoms; the film is strained by +0.5% and −0.9% in the plane and +0.2% along its normal", "values": {"work_of_separation_J_per_m2": 1.57, "shortest_distance_across_A": 2.66, "contact_potential_eV": -0.59}, "standard_errors": {}, "definitions": {"work_of_separation_J_per_m2": "The energy to part the interface into two relaxed slabs, with the film still strained.", "shortest_distance_across_A": "The shortest distance between an atom of the substrate and one of the film.", "contact_potential_eV": "The film's work function less the substrate's, on the bare faces that join."}, "search": ["the learned potential PET-MAD, with D3's dispersion, relaxed 32 placings, and has a work of separation of 1.70 J/m² for this one", "TaSb₂ ends, before relaxing and in one cell of its face, in Sb, Sb at 0.3 Å, Ta at 1.0 Å, Ta at 2.1 Å"], "other_endings": [], "bonding": "shortest distance across 2.66 Å (Ag–Sb, the film's atom first); contacts within 1.17 times their covalent radii and 0.7 Å of both atoms' shortest: Ag–Sb 18.8 per nm² at 2.66–3.24 Å, Ag–Ta 3.0 per nm² at 3.22–3.25 Å", "structure": {"cell_A": [[-5.508, -7.234, 0.0], [12.852, -7.234, 0.0], [0.0, 0.0, 40.32]], "symbols": "Sb Sb Ta Ta Sb Sb Sb Sb Ta Ta Sb Sb Sb Sb Ta Ta Sb Sb Sb Sb Ta Ta Sb Sb Sb Sb Ta Ta Sb Sb Sb Sb Ta Ta Sb Sb Sb Sb Ta Ta Sb Sb Sb Sb Ta Ta Sb Sb Sb Sb Ta Ta Sb Sb Sb Sb Ta Ta Sb Sb Sb Sb Ta Ta Sb Sb Sb Sb Ta Ta Sb Sb Sb Sb Ta Ta Sb Sb Sb Sb Ta Ta Sb Sb Sb Sb Ta Ta Sb Sb Ag Ag Ag Ag Ag Ag Ag Ag Ag Ag Ag Ag Ag Ag Ag Ag Ag Ag Ag Ag Ag Ag Ag Ag Ag Ag Ag Ag Ag Ag Ag Ag Ag Ag Ag Ag Ag Ag Ag Ag Ag Ag Ag Ag Ag Ag Ag Ag Ag Ag Ag Ag Ag Ag Ag Ag Ag Ag Ag Ag Ag Ag Ag Ag Ag Ag Ag Ag Ag Ag Ag Ag Ag Ag Ag Ag Ag Ag Ag Ag Ag Ag Ag Ag Ag Ag Ag Ag Ag Ag Ag Ag Ag Ag Ag Ag", "substrate_atoms": 90, "positions_from_the_learned_potential_A": [[11.01, -7.96, 7.34], [-1.84, -4.78, 7.59], [-0.01, -2.67, 8.46], [-1.84, -7.08, 9.52], [-0.01, -5.0, 10.06], [11.01, -9.12, 10.49], [-0.0, -0.03, 12.43], [-0.0, -4.15, 12.75], [11.02, -9.31, 13.39], [0.0, -6.43, 14.54], [-1.84, -4.35, 15.18], [0.0, -1.25, 15.5], [0.0, -6.61, 17.45], [-1.86, -3.51, 17.83], [0.0, -1.44, 18.4], [-1.83, -5.79, 19.5], [-0.03, -3.7, 20.32], [11.01, -7.79, 20.46], [-3.68, -7.96, 7.34], [1.83, -4.78, 7.59], [3.67, -2.67, 8.46], [1.83, -7.08, 9.52], [3.67, -5.0, 10.06], [1.83, -1.88, 10.49], [-1.84, -7.26, 12.43], [3.67, -4.15, 12.75], [1.84, -2.08, 13.39], [3.67, -6.43, 14.54], [1.84, -4.35, 15.18], [-1.84, -8.48, 15.5], [3.67, -6.61, 17.45], [1.83, -3.52, 17.84], [-1.84, -8.67, 18.41], [1.83, -5.79, 19.55], [3.68, -3.72, 20.33], [-3.66, -7.76, 20.47], [7.34, -7.96, 7.34], [7.34, -12.01, 7.59], [9.17, -9.91, 8.46], [7.34, -14.31, 9.52], [-3.68, -5.0, 10.06], [7.34, -9.12, 10.49], [9.18, -7.26, 12.43], [9.18, -11.39, 12.75], [7.34, -9.31, 13.39], [-3.67, -6.43, 14.54], [7.34, -11.59, 15.18], [9.18, -8.48, 15.5], [-3.67, -6.6, 17.44], [7.36, -10.75, 17.83], [9.16, -8.67, 18.43], [7.33, -13.04, 19.49], [9.17, -11.0, 20.45], [7.35, -7.73, 20.56], [-0.01, -7.96, 7.34], [5.5, -4.78, 7.59], [1.83, -9.91, 8.46], [5.5, -7.08, 9.52], [7.34, -5.0, 10.06], [-0.0, -9.12, 10.49], [1.84, -7.26, 12.43], [7.34, -4.15, 12.75], [-0.0, -9.31, 13.39], [7.34, -6.43, 14.54], [5.51, -4.35, 15.18], [1.84, -8.48, 15.5], [7.34, -6.62, 17.44], [5.51, -3.51, 17.84], [1.83, -8.67, 18.42], [5.5, -5.8, 19.5], [1.85, -11.01, 20.35], [-0.01, -7.83, 20.47], [3.67, -7.96, 7.34], [3.67, -12.01, 7.59], [5.5, -9.91, 8.46], [9.18, -7.08, 9.52], [5.5, -12.23, 10.06], [3.67, -9.12, 10.49], [5.51, -7.26, 12.43], [5.51, -11.39, 12.75], [3.67, -9.31, 13.39], [11.02, -6.43, 14.54], [3.67, -11.59, 15.18], [5.51, -8.48, 15.5], [11.01, -6.62, 17.43], [3.68, -10.74, 17.83], [5.53, -8.68, 18.43], [9.19, -5.8, 19.49], [5.52, -10.99, 20.31], [3.67, -7.79, 20.47], [-1.85, -7.46, 32.98], [-0.01, -6.56, 30.97], [-1.84, -7.46, 28.91], [-0.02, -6.54, 26.9], [-1.83, -7.42, 24.86], [-0.04, -6.48, 22.81], [-4.6, -6.55, 32.98], [-2.76, -5.65, 30.97], [-4.6, -6.55, 28.91], [-2.78, -5.62, 26.87], [-4.59, -6.47, 24.83], [-2.78, -5.69, 22.62], [5.5, -12.88, 32.98], [7.33, -11.98, 30.97], [5.5, -12.88, 28.91], [7.33, -11.96, 26.86], [5.5, -12.87, 24.79], [7.27, -11.97, 22.56], [8.25, -4.75, 32.98], [4.58, -11.08, 30.97], [8.26, -4.75, 28.91], [4.59, -11.09, 26.87], [8.25, -4.8, 24.81], [4.47, -11.09, 22.8], [5.5, -3.84, 32.98], [1.83, -10.17, 30.97], [5.5, -3.84, 28.91], [1.84, -10.19, 26.88], [5.51, -3.87, 24.86], [1.79, -10.12, 22.9], [2.74, -2.94, 32.98], [-0.93, -9.27, 30.97], [2.75, -2.94, 28.91], [-0.92, -9.27, 26.9], [2.8, -2.96, 24.9], [-0.93, -9.29, 22.77], [-0.01, -2.03, 32.98], [1.83, -1.13, 30.97], [-0.01, -2.03, 28.91], [1.82, -1.11, 26.87], [-0.03, -2.06, 24.87], [1.86, -1.19, 23.01], [10.09, -8.36, 32.98], [11.92, -7.46, 30.97], [10.09, -8.36, 28.91], [11.92, -7.45, 26.86], [10.09, -8.37, 24.77], [12.03, -7.44, 22.9], [7.33, -7.46, 32.98], [9.17, -6.56, 30.97], [7.34, -7.46, 28.91], [9.18, -6.58, 26.86], [7.35, -7.46, 24.76], [9.22, -6.55, 22.63], [4.58, -6.55, 32.98], [6.42, -5.65, 30.97], [4.58, -6.55, 28.91], [6.44, -5.67, 26.88], [4.62, -6.55, 24.84], [6.41, -5.61, 22.63], [1.83, -5.65, 32.98], [3.66, -4.75, 30.97], [1.83, -5.65, 28.91], [3.68, -4.76, 26.9], [1.81, -5.63, 24.89], [3.7, -4.78, 22.85], [-0.93, -4.75, 32.98], [0.91, -3.84, 30.97], [-0.92, -4.75, 28.91], [0.9, -3.83, 26.89], [-0.97, -4.73, 24.8], [1.01, -3.86, 22.84], [9.17, -11.08, 32.98], [-1.84, -2.94, 30.97], [9.17, -11.08, 28.91], [-1.87, -2.93, 26.87], [9.17, -11.07, 24.73], [-1.77, -2.95, 22.66], [6.42, -10.17, 32.98], [8.25, -9.27, 30.97], [6.42, -10.17, 28.91], [8.25, -9.27, 26.84], [6.42, -10.19, 24.77], [8.25, -9.29, 22.75], [3.66, -9.27, 32.98], [5.5, -8.36, 30.97], [3.67, -9.27, 28.91], [5.52, -8.38, 26.86], [3.67, -9.27, 24.86], [5.44, -8.37, 22.78], [0.91, -8.36, 32.98], [2.74, -7.46, 30.97], [0.91, -8.36, 28.91], [2.76, -7.47, 26.88], [0.87, -8.35, 24.89], [2.66, -7.4, 22.93]], "relaxed_positions_A": [[11.01, -7.96, 7.34], [-1.84, -4.78, 7.59], [-0.01, -2.67, 8.46], [-1.84, -7.08, 9.52], [-0.01, -5.0, 10.06], [11.01, -9.12, 10.49], [0.0, -0.03, 12.43], [0.0, -4.15, 12.75], [11.02, -9.31, 13.39], [0.0, -6.43, 14.54], [-1.84, -4.35, 15.18], [0.0, -1.25, 15.5], [0.0, -6.62, 17.48], [-1.87, -3.51, 17.87], [0.0, -1.43, 18.43], [-1.85, -5.8, 19.54], [-0.02, -3.73, 20.36], [11.0, -7.81, 20.49], [-3.68, -7.96, 7.34], [1.83, -4.78, 7.59], [3.67, -2.67, 8.46], [1.83, -7.08, 9.52], [3.67, -5.0, 10.06], [1.83, -1.88, 10.49], [-1.84, -7.26, 12.43], [3.67, -4.15, 12.75], [1.84, -2.08, 13.39], [3.67, -6.43, 14.54], [1.84, -4.35, 15.18], [-1.84, -8.48, 15.5], [3.67, -6.62, 17.48], [1.81, -3.53, 17.87], [-1.85, -8.66, 18.45], [1.82, -5.81, 19.56], [3.67, -3.74, 20.38], [-3.68, -7.78, 20.48], [7.34, -7.96, 7.34], [7.34, -12.01, 7.59], [9.17, -9.91, 8.46], [7.34, -14.31, 9.52], [-3.68, -5.0, 10.06], [7.34, -9.12, 10.49], [9.18, -7.26, 12.43], [9.18, -11.39, 12.75], [7.34, -9.31, 13.39], [-3.67, -6.43, 14.54], [7.34, -11.59, 15.18], [9.18, -8.48, 15.5], [-3.67, -6.6, 17.46], [7.34, -10.76, 17.88], [9.16, -8.67, 18.46], [7.33, -13.06, 19.53], [9.18, -11.02, 20.48], [7.33, -7.75, 20.58], [-0.01, -7.96, 7.34], [5.5, -4.78, 7.59], [1.83, -9.91, 8.46], [5.5, -7.08, 9.52], [7.34, -5.0, 10.06], [-0.0, -9.12, 10.49], [1.84, -7.26, 12.43], [7.34, -4.15, 12.75], [0.0, -9.31, 13.39], [7.34, -6.43, 14.54], [5.51, -4.35, 15.18], [1.84, -8.48, 15.5], [7.33, -6.61, 17.48], [5.49, -3.51, 17.87], [1.84, -8.68, 18.45], [5.49, -5.79, 19.54], [1.85, -11.02, 20.39], [-0.02, -7.84, 20.49], [3.67, -7.96, 7.34], [3.67, -12.01, 7.59], [5.5, -9.91, 8.46], [9.18, -7.08, 9.52], [5.5, -12.23, 10.06], [3.67, -9.12, 10.49], [5.51, -7.26, 12.43], [5.51, -11.39, 12.75], [3.67, -9.31, 13.39], [11.02, -6.43, 14.54], [3.67, -11.59, 15.18], [5.51, -8.48, 15.5], [11.01, -6.62, 17.46], [3.66, -10.75, 17.87], [5.52, -8.67, 18.48], [9.18, -5.82, 19.53], [5.51, -11.02, 20.37], [3.67, -7.79, 20.49], [-1.85, -7.47, 33.1], [-0.01, -6.56, 31.09], [-1.85, -7.47, 29.04], [-0.02, -6.54, 26.99], [-1.84, -7.42, 24.92], [-0.03, -6.5, 22.87], [-4.6, -6.56, 33.1], [-2.77, -5.66, 31.09], [-4.6, -6.56, 29.04], [-2.78, -5.63, 26.96], [-4.61, -6.48, 24.9], [-2.75, -5.69, 22.67], [5.49, -12.89, 33.1], [7.33, -11.99, 31.09], [5.5, -12.89, 29.04], [7.33, -11.96, 26.96], [5.49, -12.89, 24.88], [7.29, -12.01, 22.61], [8.25, -4.75, 33.1], [4.58, -11.08, 31.09], [8.25, -4.75, 29.04], [4.58, -11.1, 26.96], [8.24, -4.83, 24.88], [4.48, -11.09, 22.89], [5.49, -3.85, 33.1], [1.82, -10.18, 31.09], [5.5, -3.85, 29.04], [1.83, -10.2, 26.96], [5.51, -3.88, 24.93], [1.8, -10.15, 22.98], [2.74, -2.94, 33.1], [-0.93, -9.28, 31.09], [2.74, -2.94, 29.04], [-0.92, -9.27, 26.99], [2.8, -2.95, 24.97], [-0.92, -9.29, 22.83], [-0.01, -2.04, 33.1], [1.82, -1.14, 31.09], [-0.01, -2.04, 29.04], [1.82, -1.11, 26.95], [-0.02, -2.07, 24.94], [1.85, -1.18, 23.06], [10.08, -8.37, 33.1], [11.92, -7.47, 31.09], [10.09, -8.37, 29.04], [11.92, -7.46, 26.95], [10.08, -8.38, 24.83], [12.01, -7.45, 22.95], [7.33, -7.47, 33.1], [9.17, -6.56, 31.09], [7.33, -7.47, 29.04], [9.17, -6.59, 26.95], [7.34, -7.48, 24.82], [9.2, -6.54, 22.67], [4.58, -6.56, 33.1], [6.41, -5.66, 31.09], [4.58, -6.56, 29.04], [6.44, -5.68, 26.98], [4.63, -6.56, 24.92], [6.38, -5.66, 22.66], [1.82, -5.66, 33.1], [3.66, -4.75, 31.09], [1.83, -5.66, 29.04], [3.67, -4.77, 26.99], [1.81, -5.65, 24.96], [3.69, -4.78, 22.92], [-0.93, -4.75, 33.1], [0.9, -3.85, 31.09], [-0.93, -4.75, 29.04], [0.9, -3.84, 26.98], [-0.97, -4.74, 24.86], [1.01, -3.87, 22.91], [9.17, -11.08, 33.1], [-1.85, -2.95, 31.09], [9.17, -11.08, 29.04], [-1.87, -2.94, 26.95], [9.17, -11.08, 24.79], [-1.77, -2.94, 22.7], [6.41, -10.18, 33.1], [8.25, -9.28, 31.09], [6.42, -10.18, 29.04], [8.25, -9.28, 26.92], [6.41, -10.2, 24.85], [8.23, -9.31, 22.79], [3.66, -9.27, 33.1], [5.49, -8.37, 31.09], [3.66, -9.27, 29.04], [5.52, -8.39, 26.96], [3.66, -9.28, 24.94], [5.42, -8.39, 22.82], [0.9, -8.37, 33.1], [2.74, -7.47, 31.09], [0.91, -8.37, 29.04], [2.75, -7.47, 26.98], [0.87, -8.36, 24.96], [2.67, -7.42, 22.99]], "largest_force_eV_per_A": 0.027}, "notes_on_the_results": {"warnings": ["TaSb₂ has few states at its Fermi level, which its faces, strain or doping can therefore move, and it's calculated without spin–orbit coupling."]}, "run_times": ["structure search with the learned potential PET-MAD and D3 (186 atoms): 236 s on 16 vCPUs (AMD EPYC).", "r²SCAN+rVV10 relaxation of a slab in our DFT code, 3 runs (90 to 186 atoms): 53 to 1,041 s each on 16 vCPUs (AMD EPYC, Intel Xeon).", "r²SCAN+rVV10 single point of a slab in our DFT code (186 atoms): 707 s on 60 vCPUs (AMD EPYC).", "r²SCAN+rVV10 single point of a slab in our DFT code, 2 runs (90 to 96 atoms): 157 to 234 s each on 16 vCPUs (AMD EPYC)."]}